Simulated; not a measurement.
{"formula": "PdIn6Sn2", "space_group": "Amm2", "property": "relaxed structure and formation energy", "method": {"name": "r²SCAN", "program": "dft", "known_error": "On alloys and other crystals with few anions or none in our tests, it missed measured formation enthalpies by 0.05 eV per atom and volumes by 1.5% on average. Its competing phases and elements may have used any of our builds. Put on one zero, their energies agreed within 0.13 meV per atom in nine of ten, but about one magnetic run in fifty ended in another state."}, "notes": ["A learned potential took the relaxation's first steps, and DFT finished it. No distortion of lower symmetry was looked for, except any that an order of spins or orbitals brings, so the crystal may be unstable against one.", "The hull is built from a list of measured and predicted phases of these elements, in the same method. Most of those were relaxed by a learned potential and then loosely by DFT, which in a few left the potential's cell as it was.", "In our tests the cohesive energies of 22 transition metals missed by 0.4 eV per atom on average, and a compound carries its elements' errors in proportion.", "The states at the Fermi level are averaged over about 0.1 eV.", "A label such as In1 counts that element's sites, in the structure's order.", "The formation energy is relative to fcc Pd (ferromagnetic in r²SCAN, unlike the real metal; the moments lower that metal by about 10 meV per Pd atom), tetragonal In and grey Sn.", "Our list of phases has no other structure of this formula, so none was compared.", "r²SCAN puts grey tin, the reference for Sn, about 0.1 eV per atom too far below white tin, the metal (against the real difference in Mehl et al., arXiv:2010.07168). So a metal's formation energy can be about 0.1 eV too high for each Sn atom, as our fit to measured intermetallics also finds, with a wide scatter. That changes its energy above the hull only where elemental Sn is a competing phase."], "structure": {"cell": {"a": 4.172, "b": 14.881, "c": 7.223}, "sites": [["Pd", "2a", 0, 0, 0], ["In", "2a", 0, 0, 0.3944], ["In", "2b", 0.5, 0, 0.7217], ["In", "4d", 0, 0.1723, 0.8187], ["In", "4e", 0.5, 0.1108, 0.1268], ["Sn", "4e", 0.5, 0.19, 0.5035]], "relaxed_in": "r²SCAN", "before_relaxation": {"source": "a calculated one from the Alexandria database", "space_group": "Amm2", "cell": {"a": 4.204, "b": 14.967, "c": 7.331}, "sites": [["Pd", "2a", 0, 0, 0], ["In", "2a", 0, 0, 0.3963], ["In", "2b", 0.5, 0, 0.7271], ["In", "4d", 0, 0.1756, 0.8224], ["In", "4e", 0.5, 0.1118, 0.1283], ["Sn", "4e", 0.5, 0.1867, 0.5066]]}}, "values": {"formation_energy_eV_per_atom": -0.117, "energy_above_hull_meV_per_atom": 61, "cohesive_energy_eV_per_atom": 2.9, "band_gap_eV": 0.0, "states_at_fermi_level_per_eV_per_atom": 0.43, "unenhanced_sommerfeld_coefficient_mJ_per_K2_per_mol_of_atoms": 1.02, "density_g_per_cm3": 7.65, "volume_Å3_per_atom": 24.91, "magnetic_order": "none", "formation_energy_with_spin_orbit_eV_per_atom": -0.116, "band_gap_with_spin_orbit_eV": 0.0, "states_at_fermi_level_with_spin_orbit_per_eV_per_atom": 0.43, "dimensions_of_bonding": 3, "is_polar": true, "nearest_neighbours_Å": {"Pd–In": 2.81, "In–Sn": 2.96}, "neighbours": {"Pd": "9 In at 2.81 to 2.90 Å [tricapped trigonal prism]", "In1": "1 Pd at 2.85 Å, 6 In (2 at 3.15 and 4 at 3.29 Å) and 4 Sn at 3.60 Å", "In2": "2 Pd at 2.90 Å, 8 In (2 at 3.15, 2 at 3.36 and 4 at 3.38 Å) and 2 Sn at 3.24 Å", "In3": "1 Pd at 2.88 Å, 4 Sn (2 at 3.10 and 2 at 3.22 Å) and 4 In (2 at 3.18 and 2 at 3.38 Å)", "In4": "2 Pd at 2.81 Å, 2 Sn at 2.96 and 3.10 Å and 6 In at 3.18 to 3.36 Å", "Sn": "9 In at 2.96 to 3.60 Å"}, "lowest_mixture_of_other_formulas": [{"formula": "In", "space_group": "Cmce", "share_of_atoms": 0.407, "formation_energy_eV_per_atom": -0.019, "lies_below_the_elements_reference": true, "structure_is_by_analogy": true}, {"formula": "Pd3In7", "space_group": "Im-3m", "share_of_atoms": 0.37, "formation_energy_eV_per_atom": -0.458, "structure_is_from": "the Materials Project"}, {"formula": "Sn", "share_of_atoms": 0.222}], "energy_above_that_mixture_meV_per_atom": 61}, "notes_on_the_results": {"notes": ["The values with spin–orbit coupling rest on a further run, with no atom moved. All the others leave it out. The coupling's change in the states at the Fermi level is only rough, above all near a band's edge, since its tetrahedra aren't corrected for the bands' curvature.", "The relaxed crystal is itself among the listed phases, one from Alexandria.", "No moments survive from a start with parallel spins."]}, "run_times": {"relaxation_and_ground_state": ["The learned potential PET-MAD, first guess at the structure, which DFT may not use (9 atoms): 10 s on 4 vCPUs (Intel Xeon).", "r²SCAN single point, 4 runs (9 atoms): from 12 s (168 k-points, light settings) to 36 s (384 k-points) on 4 vCPUs (AMD EPYC), summing to 88 s.", "r²SCAN relaxation, 2 runs (9 atoms): 19 s (168 k-points, 9 steps) and 27 s (384 k-points, 6 steps) on 16 vCPUs (AMD EPYC).", "r²SCAN single point with band energies (9 atoms, 192 k-points, bands at 197 k-points): 20 s on 16 vCPUs (AMD EPYC).", "r²SCAN single point with density of states (9 atoms, 105 k-points, 840-point k-mesh for the density of states): 15 s on 16 vCPUs (AMD EPYC).", "r²SCAN+SOC single point with density of states (9 atoms, 105 k-points, 840-point k-mesh for the density of states): 49 s on 16 vCPUs (AMD EPYC).", "Together these used 41 vCPU-minutes."]}}